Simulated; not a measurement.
{"formula": "LiTcBr6", "space_group": "C2/m", "property": "magnetic ground state among collinear orders", "method": {"name": "r²SCAN+rVV10", "program": "dft", "known_error": "On oxides and halides that come out as metals without a U in our tests, it told rightly whether a magnet has a net moment or is an antiferromagnet in 25 of 44, and gave moments to 32 of 38 that have no magnetic order. Its competing phases and elements may have used any of our builds. Put on one zero, their energies agreed within 0.13 meV per atom in nine of ten, but about one magnetic run in fifty ended in another state."}, "notes": ["The moments are spins alone, and a site's is that within a sphere whose radius is about 0.4 of its atom's shortest bond. That holds only a third to three quarters of a 4d or 5d ion's spin.", "A label such as Br1 counts that element's sites, in the structure's order.", "The polarisation is averaged over about 0.1 eV.", "Without a U, r²SCAN+rVV10 can turn an insulating oxide or halide with moments into a metal.", "r²SCAN+rVV10 can give a metal moments that are too large, or that the real one lacks, and can choose the wrong order."], "caution": "Some of these results are doubtful; see the notes after them.", "values": {"magnetic_order": "ferromagnetic", "kind_of_order_is_decided_in_this_method": true, "net_moment_μB_per_formula_unit": 2.0, "magnetisation_T": 0.11, "site_moments_μB": {"Tc": 1.79, "Br1": -0.07}, "spin_polarisation_at_fermi_level_percent": 98, "whole_band_gap_of_the_insulating_spin_eV": 1.25, "list_of_orders": [{"order": "parallel spins", "energy_meV_per_magnetic_atom": 0}, {"order": "spins opposed in none of the Tc–Tc pairs at 6.36 Å, half at 6.43 Å and none at 6.53 Å", "energy_meV_per_magnetic_atom": 11.6}, {"order": "spins opposed in none of the Tc–Tc pairs at 6.36 Å, all at 6.43 Å and none at 6.53 Å", "energy_meV_per_magnetic_atom": 16.7}, {"order": "spins opposed in none of the Tc–Tc pairs at 6.36 Å, half at 6.43 Å and all at 6.53 Å", "energy_meV_per_magnetic_atom": 32}, {"order": "spins opposed in all of the Tc–Tc pairs at 6.36 Å, none at 6.43 Å and none at 6.53 Å", "energy_meV_per_magnetic_atom": 55}]}, "structure": {"cell": {"a": 6.531, "b": 11.072, "c": 6.357, "beta": 111.81}, "sites": [["Li", "2a", 0, 0, 0], ["Tc", "2d", 0, 0.5, 0.5], ["Br", "4i", 0.2699, 0, 0.7334], ["Br", "8j", 0.2381, 0.339, 0.7462]], "relaxed_in": "r²SCAN+rVV10", "starting_structure": "a calculated one from the Alexandria database"}, "ground_state": {"method": "r²SCAN+rVV10", "program": "dft", "energy_above_hull_meV_per_atom": 87}, "notes_on_the_results": {"notes": ["By their coarse meshes of k-points, the list's energies can be several meV off.", "This is the lowest state found from 12 collinear starts. The list's distances and energies, per Tc, are from rougher runs with fewer k-points, on the structure relaxed from parallel spins. With the two compared states relaxed and with the full k-points, the best other state of short period (spins opposed in none of the pairs at 6.36 Å, all at 6.43 Å and none at 6.53 Å) lies 15.4 meV per Tc higher. An order that turns over less often, as with two layers up and two down, or unevenly, as with one spin in four, lies closer to parallel spins, at +10.2 meV per Tc with the full k-points, but isn't counted as the best other state. The list leaves out further states, from +55 up.", "It is a half-metal, with its gap in the minority spin."]}}